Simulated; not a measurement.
{"title": "A matched pair for the selective deposition of TiO₂: Ti(NMe₂)₄, with no inhibitor, on Cu(111) and on SiO₂", "precursor": "Ti(NMe₂)₄ [tetrakis(dimethylamido)titanium]", "series": ["Selective deposition: Ti(NMe₂)₄ [tetrakis(dimethylamido)titanium], with no inhibitor, on two surfaces. The first is each member in turn, and the second is amorphous SiO₂ with 4.1 OH per nm²", "Selective deposition: each precursor, with no inhibitor, on two surfaces. The first is bare Cu(111), and the second is amorphous SiO₂ with 4.1 OH per nm²"], "method": "Plane-wave PAW DFT, on periodic slabs. Learned potentials quenched any glass and proposed the poses and paths, and r²SCAN+rVV10 refined the lowest, so it gives the structures, bond lengths and charges. The other functionals' energies are single points on those structures, with hybrids only where the slab has a gap. A lower pose or path may exist, and only a few sorts of first reaction were searched.", "known_errors": "Such calculations failed our test of whether they predict a measured selectivity. A kinetic rule, which we fixed beforehand, turned their energies into a call of growth on one surface, on the other, or with no selectivity. It was right for 22 of 50 published cases (44%), where always saying “no selectivity” is right for 25. Of the 25 selective cases it got 6 and had 3 backwards, and it called 9 of the other 25 selective. Where all the functionals agreed it was right for 19 of 38. On 24 further cases it got 11, as does that same guess. This tests the slabs, the energies and that rule together, and says nothing of any one energy's accuracy. The simpler comparisons of rates that are given here weren't tested themselves, and neither they nor the methods' agreement should be read as a forecast of whether or where a film grows. Each surface is one small, ideal patch, which is taken to stay as it is. A rate is that of the most reactive site that was found, however scarce, so a face with few such sites can seem as reactive as one with many. Steps, grain boundaries, dirt, later reactions, the precursor's decomposition in the gas and the growth of nuclei are left out, so a ratio of first steps' rates isn't a film's selectivity. This method's transition states missed our check against measurements: r²SCAN+rVV10 put 18 of 19, mostly of small molecules on silicon and metals, lower against the gas than experiments do, and was off by 0.38 eV on average (76% of their mean size, or 3.7 decades in a rate at 250 °C), and rev-vdW-DF2 by 0.30 eV (59%). A second check judged r²SCAN+rVV10's mean errors by pass marks that we fixed beforehand. Its measurements are mostly of small molecules, and its desorptions mostly of weakly bound ones, near 200 K. The 55 free-energy barriers to desorption from metals were 22% off, mostly too high, which passes, but is no better than guessing one value for all (rev-vdW-DF2 was 30% off, mostly too low, and misses). Without Au and Ag r²SCAN+rVV10's error is 32%, which would miss. The 31 on bare oxides and graphite were 18% off, which passes (rev-vdW-DF2 was 29% off, and misses). The 20 prefactors of desorption were 1.5 decades off, mostly too high, which only just passes, but is no better than guessing one value for all. The 16 free-energy barriers to a first reaction on metals were 26% off, mostly too low, which misses (rev-vdW-DF2 was 26% off, mostly too low, and misses). The 14 free-energy barriers to a layer's decomposition on metals were 51% off, mostly too high, which misses, and is no better than guessing one value for all (rev-vdW-DF2 was 50% off, and misses). The worst was four times too high, in a perfect layer that left its fragments no free site, and 3 more layers gave no value. The 10 chances that a precursor reacts at a collision were 4.2 decades off, too high in 8, which misses, and is no better than guessing one value for all (rev-vdW-DF2 was 4.0 decades off, too high in 8, and misses). About half of those references are our estimates from the dose that saturates a face, whereas the calculation is for its best site. The 12 chances that H₂ or CH₄ reacts at a collision with a metal were 1.6 decades off, too high in 12, which passes (rev-vdW-DF2 was 1.0 decades off, too high in 10, and passes). The 43 full layers' densities were 27% off, which misses. On metals the outcome was right for 42 of 43 molecules that react on heating, and 18 of 27 that leave whole, which misses. Another 5 of its slowest cases hadn't ended. No rate was checked for a precursor of Mo, Ru or Hf, on a native oxide, or for any precursor on a layer. The SiO₂ slab isn't in its lowest form. The values here count from the slab as it was prepared, unless they say otherwise.", "definitions": "Energies are electronic ones, in eV, with no zero-point term. A binding energy, a top and a reaction energy count from the surface and the molecule apart, and are negative where they lie lower. A reaction's top is its highest saddle, or what stands in for one, and its products may lie higher still. Its barrier is that top above the whole molecule's bound state, as it's given. No barrier was searched between that state and the gas or a path's start, so the desorption barrier is taken as the binding's size. A reaction's values are those of the site where its path was followed, and its product may lie lower at another. A table of the fastest reaction's rates takes each method's own fastest at each temperature. A star marks what is bound to the surface, and ·H a molecule or ligand that has taken up a hydrogen.", "rates": {"about": "Rates are by transition-state theory, from each named method's energies on r²SCAN+rVV10's structures, with a value for each temperature. The spread is the range of the methods' logarithms. rev-vdW-DF2 and optB88-vdW are close kin, so their agreement shows little. Gases are ideal, with their translation, rigid rotation, symmetry number and spin. Calculated vibrations are r²SCAN+rVV10's harmonic ones, of the whole molecule and of the surface's light atoms that it engages. A small imaginary one counts as real, and any under 50 cm⁻¹ is raised to that. Estimated vibrations come from a rule of ours, which turns a gas's rigid motions into soft vibrations and is fitted to calculated ones, so their prefactors are only typical ones. On 919 calculated states, most of them outside that fit, it misses the free energy's thermal part by 12% on average (about 13-fold in a rate at 280 °C), and by far more with bulky ligands, so it's shifted to match a like calculated state where there is one. Every site is taken to cover 0.2 nm², to match the calculated one, to ignore its neighbours and to trap each molecule that strikes it while it's empty. Desorption follows from that by detailed balance. “At once” marks a constant over kT/h, about 10¹³ s⁻¹, where this theory fails and no spread is given. A reaction's rate is how fast an unreacted site is converted for good, if that were its only reaction. A product can fall back until its by-product leaves, or until a further step uses it up, which is assumed to take a second. Only the time that a site spends unreacted is counted, so a rate can exceed that step's. An H atom that splits off an arriving molecule on a metal is assumed not to return. The rate includes the wait for a molecule, so it can't exceed the collisions, and methods that all reach that limit may still differ on the barrier. Tunnelling, other conformers and a weakly bound molecule's free gliding are left out, so the spread isn't the whole error. These are single steps on an ideal face, and not rates of growth.", "celsius": [150, 250, 350], "pressures_Pa": {"precursor": 10}}, "surfaces": {"Cu(111)": {"is": "bare Cu(111)", "work_function_eV": {"r²SCAN+rVV10": 4.93}}, "SiO₂": {"is": "amorphous SiO₂ with 4.1 OH per nm²", "note": "This is one patch of 1.5 nm² of one glass, whose sites differ from each other and from other patches'. It has strained small rings, and hollows about 5 Å deep.", "slab's_band_edges_from_the_vacuum_eV": {"r²SCAN+rVV10": {"highest_filled": -8.15, "lowest_empty": -1.93}, "HSE06-D3(BJ)": {"highest_filled": -9.09, "lowest_empty": -1.75}}}}, "precursor_on_the_clean_surfaces": {"Cu(111)": {"cell": "0.88 nm², 64 atoms before the gas, 4×4 k-points and 510 eV", "doubts": ["Some of these results are doubtful; see the notes after them."], "whole_molecule": {"held_by": "2 bonds between its N and the face's Cu and 3 bonds between its Ti and the face's Cu", "shortest_distances_Å": {"its N to the face's Cu": 2.14, "its Ti to the face's Cu": 2.98}, "its_most_stretched_bond": "Ti–N, by 5%", "bader_charge_of_the_bound_molecule_e": 0.0, "binding_energy_eV": {"r²SCAN+rVV10": -1.53, "rev-vdW-DF2": -0.97, "optB88-vdW": -1.19, "spread": "0.56 eV (37%)"}, "vibrations": "calculated", "desorption": {"log10_rate_constant_per_second": {"r²SCAN+rVV10": [4.4, 7.7, 9.9], "rev-vdW-DF2": [11.0, "at once", "at once"], "optB88-vdW": [8.5, 11.0, 12.7], "spread": [6.6, null, null]}}}, "fastest_reaction_by_r²SCAN+rVV10_at_250_C": {"equation": "Ti(NMe₂)₄ → C₈H₂₃N₄Ti* + H*, by C–H scission", "doubts": ["Some of these results are doubtful; see the notes after them."], "sort": "scission of one of its C–H bonds", "lengths_at_its_top_Å": {"C–H, parting": 1.76}, "bader_charge_of_the_gas's_atoms_at_its_end_e": -0.56, "barrier_eV": {"r²SCAN+rVV10": 0.97, "rev-vdW-DF2": 0.91, "optB88-vdW": 0.96, "spread": "0.06 eV (6%)"}, "top_eV": {"r²SCAN+rVV10": -0.56, "rev-vdW-DF2": -0.06, "optB88-vdW": -0.23, "spread": "0.50 eV (89%)"}, "reaction_energy_eV": {"r²SCAN+rVV10": -1.25, "rev-vdW-DF2": -0.5, "optB88-vdW": -0.6, "spread": "0.75 eV (60%)"}, "vibrations": "calculated", "notes_on_the_results": {"doubts": ["By r²SCAN+rVV10 at 250 °C its H could return within a second, so its rate holds only if that H is carried off.", "On its path the molecule comes near its periodic image, so the values include that contact.", "Its reaction energy is that of a lower form of the product, to which no way was calculated."]}}, "other_reactions": [{"equation": "Ti(NMe₂)₄ → Ti(NMe₂)₃* + NMe₂*", "doubts": ["Some of these results are doubtful; see the notes after them."], "r²SCAN+rVV10": {"top_eV": -0.85, "reaction_energy_eV": -1.34}, "notes_on_the_results": {"doubts": ["At 250 °C its product mostly falls back.", "On its path the molecule comes near its periodic image, so the values include that contact.", "Its reaction energy is that of a lower form of the product, to which no way was calculated."]}}], "notes_on_the_results": {"doubts": ["The bound molecule comes within 2.5 Å of its periodic image, so its energy includes that contact."]}}, "SiO₂": {"cell": "1.45 nm², 101 atoms before the gas, 1×1 k-points and 540 eV", "whole_molecule": {"held_by": "2 hydrogen bonds between its N and the face's H", "shortest_distances_Å": {"its N to the face's H": 1.61}, "bader_charge_of_the_bound_molecule_e": 0.18, "binding_energy_eV": {"r²SCAN+rVV10": -1.29, "rev-vdW-DF2": -1.15, "optB88-vdW": -1.47, "HSE06-D3(BJ)": -1.28, "ωB97M-V": -1.2, "spread": "0.32 eV (25%)"}, "vibrations": "calculated", "desorption": {"log10_rate_constant_per_second": {"r²SCAN+rVV10": [5.9, 8.7, 10.6], "rev-vdW-DF2": [7.6, 10.0, 11.7], "optB88-vdW": [3.8, 7.0, 9.1], "HSE06-D3(BJ)": [6.0, 8.8, 10.6], "ωB97M-V": [7.1, 9.6, 11.3], "spread": [3.8, 3.0, 2.6]}}}, "fastest_reaction_by_r²SCAN+rVV10_at_250_C": {"equation": "O–H* + Ti(NMe₂)₄ → O–Ti(NMe₂)₃* + HNMe₂", "doubts": ["Some of these results are doubtful; see the notes after them."], "sort": "exchange of its NMe₂ with the face's O–H", "lengths_at_its_top_Å": {"O–H, parting": 1.6, "H–N, forming": 1.05, "Ti–O, forming": 2.54}, "barrier_eV": "Its top lies below the bound state that is given.", "top_eV": {"r²SCAN+rVV10": -1.36, "rev-vdW-DF2": -1.2, "optB88-vdW": -1.65, "HSE06-D3(BJ)": -1.33, "ωB97M-V": -1.34, "spread": "0.45 eV (33%)"}, "reaction_energy_with_the_by_product_in_the_gas_eV": {"r²SCAN+rVV10": -1.5, "rev-vdW-DF2": -1.35, "optB88-vdW": -1.66, "HSE06-D3(BJ)": -1.55, "ωB97M-V": -1.51, "spread": "0.31 eV (21%)"}, "desorption_barrier_of_the_by_product_eV": {"r²SCAN+rVV10": 0.34, "rev-vdW-DF2": 0.29, "optB88-vdW": 0.35, "HSE06-D3(BJ)": 0.24, "ωB97M-V": 0.24, "spread": "0.11 eV (32%)"}, "vibrations": "calculated and estimated", "notes_on_the_results": {"doubts": ["Its top has no imaginary vibration among the atoms that were moved, so it's very flat, or needs more of the face to move.", "One of its bonds parts where no saddle was located, so its saddle is that of another stage.", "Its saddle is very loose, or another motion's."]}}}}, "comparison": {"about": "These are calculated steps on ideal slabs, and no forecast of whether or where a film grows, even where the methods agree. A rule that we built on such steps called 22 of 50 published cases of selective deposition rightly (44%), where always saying “no selectivity” gets 25. What follows comes from the same states as the rates above. The precursor's uptake is how often an empty site gains it for at least a second. Where the bound molecule stays that long, every collision is assumed to count, less any that a calculated saddle before that state turns back. Otherwise it's the collisions times the chance of its likeliest reaction that leaves its central atom there. It has a range where a product can fall back or carry that atom off, or where the whole molecule, if it ignored its neighbours, would fill most sites but leaves within a second, as the further step that uses that state up takes a second or no time. Where r²SCAN+rVV10 has a by-product leave within that second, its calculated exit is the further step, and gives no range.", "log10_of_the_precursor's_uptake_on_Cu(111)_over_that_on_SiO₂": {"r²SCAN+rVV10": [-0.6, -2.0, -2.3], "rev-vdW-DF2": [-6.4, -6.3, -5.1], "optB88-vdW": [-4.4, -5.1, -5.6], "spread": [5.8, 4.3, 3.3]}, "at_250_C": "By r²SCAN+rVV10, on Cu(111) the precursor is taken up by reacting (Ti(NMe₂)₄ → C₈H₂₃N₄Ti* + H*, by C–H scission), at about 10^2 s⁻¹. On Cu(111) that holds only if the H that it loses doesn't return. On SiO₂ the precursor is taken up by reacting (O–H* + Ti(NMe₂)₄ → O–Ti(NMe₂)₃* + HNMe₂), at about 10^4 s⁻¹. On SiO₂ part of that reaction's way has no calculated top, so the rate may be too high. Its calculated uptake is at least tenfold faster on SiO₂ by all 3 methods. It's over 1 s⁻¹ on both by r²SCAN+rVV10."}, "run_times": {"about": "Measured hours of all the calculations that this pair draws on, most of which other records share. A card is a GPU.", "programs": ["dft", "dft", "PET-MAD-S 1.6.0", "dft-python", "simple-dftd3 1.7"], "r²SCAN+rVV10": {"core_hours": 650.38}, "rev-vdW-DF2": {"core_hours": 24.89}, "optB88-vdW": {"core_hours": 24.08}, "HSE06-D3(BJ)": {"core_hours": 1.98, "card_hours": 0.03}, "ωB97M-V": {"core_hours": 4.66, "card_hours": 0.06}, "searches, and other runs": {"core_hours": 111.64, "card_hours": 0.06}}}